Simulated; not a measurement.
{"formula": "LaYRu", "space_group": "I4mm", "property": "Mössbauer parameters", "of": {"nucleus": "99Ru"}, "method": {"name": "r²SCAN+rVV10", "program": "dft", "known_error": "In our tests its isomer shifts missed 11 measured ones by 0.06 mm/s on average, of a range of 1.9."}, "notes": ["The parameters are for atoms at rest. Velocities are for the γ ray of 89.4 keV. The coupling is eQVzz, for the excited level's tabulated quadrupole moment Q of +231 mb (Stone, IAEA, INDC(NDS)-0833, 2021).", "The isomer shift is against Ru metal, from the density at the nucleus by a straight line that is fitted to the measured shifts of 11 sites. Four of those are complex ions, which we calculated in salts of our own choice. We haven't compared this nucleus's calculated couplings with measured ones."], "values": {"sites": {"Ru": {"isomer_shift_mm_per_s": 0.07, "quadrupole_coupling_mm_per_s": 0.43, "Vzz_1e21_V_per_m2": 5.56, "asymmetry": 0, "Vzz_axis": "along c"}}}, "structure": {"cell": {"a": 3.439, "c": 13.642}, "sites": [["La", "2a", 0, 0, 0], ["Y", "2a", 0, 0, 0.2479], ["Ru", "2a", 0, 0, 0.63]], "relaxed_in": "r²SCAN+rVV10", "starting_structure": "a calculated one from the Alexandria database"}, "ground_state": {"method": "r²SCAN+rVV10", "program": "dft", "energy_above_hull_meV_per_atom": 79, "magnetic_order": "none"}, "notes_on_the_results": {"notes": ["By Löwdin's projections, Ru's d orbitals hold 7.46 electrons, and dxy + dx²−y² − (dxz + dyz)/2 − dz² is −0.09, with z along the axis of Vzz. These counts move charge from anions to cations, so they compare only between sites with like neighbours, and to about 0.03 electron. A positive imbalance makes Vzz more positive, but uneven p orbitals, which aren't counted, often outweigh it."]}, "run_times": {"this_property": ["r²SCAN+rVV10 single point with electric field gradients (3 atoms, 13,824 k-points): 30 s on 16 vCPUs (Intel Xeon).", "r²SCAN+rVV10 single point with electric field gradients (3 atoms, 5,400 k-points): 37 s on 4 vCPUs (Intel Xeon).", "r²SCAN+rVV10 single point (3 atoms, 2,700 k-points): 30 s on 4 vCPUs (Intel Xeon).", "Together these used 12 vCPU-minutes."]}}